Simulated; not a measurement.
{"formula": "Ag2GaAlSe4", "space_group": "I-4", "property": "point defect", "of": {"defect": "Ga on Al's site"}, "method": {"name": "HSE06 supercell at one k-point, with the atoms held where r²SCAN+rVV10 left them after a search in PBEsol, and corrected for its size", "program": "VASP 6.6.1, with our DFT code for the band gap and the permittivities, and pydefect 0.10.1 for the correction", "known_error": "This sort of defect wasn't checked systematically, but donors' levels deeper than 0.1 eV were 0.3 eV from measured ones on average, and anion vacancies' 0.5 eV."}, "notes": ["Charges from +2 to −2 were calculated, in a supercell of 48 atoms whose images lie 10.9 Å apart. There, at one mean-value k-point, away from Γ, VASP relaxed 14 defect structures with PBEsol, and then, with r²SCAN+rVV10, the best at each charge that the defect held. A relaxation stops, often at its first step in the second functional, once it is predicted to gain under 4 meV more in the first or 8 meV in the second, and that gain is counted. One that runs out of steps may have up to 50 meV left. The size correction (after Kumagai and Oba) uses a static permittivity of 9.2 to 9.4 by axis.", "VASP then ran HSE06 on one of the defect's structures and on the perfect cell, with the atoms held. Those are the states that were stable in r²SCAN or might become so, and the hybrid hasn't tested any other charge. The valence-band top is the perfect cell's highest level, moved by r²SCAN's step from its k-point to the true top, and the gap of 1.9 eV is HSE06's by our DFT code.", "An electron that might trap itself beside it wasn't sought. Only the nearest neighbours are listed, so longer bonds may be left out.", "The remaining notes are on the crystal's structure and ground state.", "r²SCAN+rVV10 puts Cu's and Ag's filled d levels too high, so such a compound's gap is typically 0.6 to 1.1 eV too narrow, and can close."], "values": {"host_band_gap_eV": 1.88, "stable_charges": [0], "transition_levels": []}, "structure": {"cell": {"a": 5.985, "c": 10.886}, "sites": [["Ag", "2a", 0, 0, 0], ["Ag", "2c", 0, 0.5, 0.25], ["Ga", "2b", 0, 0, 0.5], ["Al", "2d", 0, 0.5, 0.75], ["Se", "8g", 0.2163, 0.2509, 0.6259]], "relaxed_in": "r²SCAN+rVV10", "starting_structure": "a calculated one from the Open Quantum Materials Database"}, "ground_state": {"method": "r²SCAN+rVV10", "program": "our DFT code", "energy_above_hull_meV_per_atom": 1, "magnetic_order": "none"}, "notes_on_the_results": {"notes": ["The defect is neutral at every Fermi level, with no level found in the gap. No positive state was found to be stable in the gap. No negative state was found to be stable in the gap.", "Counting from the valence-band top, the study from r²SCAN+rVV10's energies, in the same gap, has no level in the gap.", "At a charge of 0, it has 4 Se at 2.41 Å, where Al had 4 Se at 2.39 Å."]}, "run_times": {"this_property": ["Our DFT code, r²SCAN single point, 2 runs (8 atoms): 8 s (4×4×4 k-mesh) and 15 s (200 k-points) on 4 vCPUs (AMD EPYC).", "Our DFT code, r²SCAN single point with band energies, 3 runs (8 atoms): from 9 s (4×4×4 k-mesh, bands at 3 k-points) to 21 s (4×4×4 k-mesh, bands at 62 k-points) on 4 vCPUs (AMD EPYC), summing to 40 s.", "Our DFT code, HSE06 single point with band energies (8 atoms, 75 k-points, bands at 2 k-points): 57 s on 16 vCPUs (AMD EPYC).", "Our DFT code, r²SCAN DFPT Γ-point phonons, permittivity and Born charges with their ground state (8 atoms, 128 k-points, further k-points of its own for the field's response): 78 s on 16 vCPUs (AMD EPYC).", "pydefect, finite-size charge corrections, 12 runs: 2 to 4 s each on 4 vCPUs, summing to 30 s.", "Its runs, timed or not, include those on the perfect crystal, and the semilocal search for the defect's structures."]}}